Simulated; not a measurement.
{"formula": "Ca2PtO4", "space_group": "Pbam", "property": "surface energy and band edges", "of": {"face": "(1 0 0)", "termination": "O, with O at 0.43 Å and Ca at 0.77 Å beneath it as cut"}, "method": {"name": "r²SCAN on a slab, with HSE06 for the band edges that are marked so", "program": "dft", "known_error": "In our tests on ten faces, ionisation energies were on average 0.4 eV off in HSE06 and 0.8 in r²SCAN, and up to 1.1 and 1.7 too low (MgO), and seven faces' affinities 0.3 and 0.4 eV off on average, and up to 0.9 and 1.2; the surface energy is untested."}, "notes": ["The band edges are the crystal's own, and leave out the face's states in the gap.", "The cut breaks 26.1 Ca–O (2.30 to 2.51 Å) bonds per nm², for the two new faces together.", "The slab is bare and stoichiometric. A learned potential (PET-OMat) chose its cut and starting positions, from which r²SCAN relaxed it, with its middle held. A reconstruction may have been missed.", "The values leave out spin–orbit coupling.", "The remaining notes are on the crystal's structure and ground state.", "In our tests on compounds of Rh, Ir, Pd, Pt or Au with oxygen or a halogen, the gap in r²SCAN was typically 30 to 50% narrower than HSE06's, which may itself be too wide."], "structure": {"cell": {"a": 5.736, "b": 9.49, "c": 3.226}, "sites": [["Ca", "4g", 0.0781, 0.3154, 0], ["Pt", "2b", 0, 0, 0.5], ["O", "4g", 0.2127, 0.048, 0], ["O", "4h", 0.137, 0.8026, 0.5]], "relaxed_in": "r²SCAN", "starting_structure": "a calculated one from the Open Quantum Materials Database", "slab": {"atoms": 42, "thickness_A": 17.2, "surface_cell": {"a": 3.23, "b": 9.49, "gamma": 90.0}}}, "values": {"surface_energy_J_per_m2": 2.03, "ionisation_energy_eV": 4.87, "electron_affinity_eV": 3.46, "ionisation_energy_hse06_eV": 5.81, "electron_affinity_hse06_eV": 3.01, "gap_at_face_eV": 0.75, "filled_surface_states_above_valence_top_eV": 0.49, "empty_surface_states_below_conduction_bottom_eV": 0.17, "tensile_surface_stress_averaged_over_directions_N_per_m": -0.7, "outer_atoms_move_out_from_slab_middle_A": {"O": -0.15}}, "ground_state": {"method": "r²SCAN", "program": "dft", "energy_above_hull_meV_per_atom": 0, "magnetic_order": "none"}, "run_times": {"this_property": ["The learned potential PET-OMat, first guess at the structure, which DFT may not use (14 atoms): 10 s on 4 vCPUs (AMD EPYC).", "The learned potential PET-OMat, screening and relaxations of candidate slabs, 3 runs (at most 128 atoms): from 81 s (1 face) to 5.2 min (13 faces) on 16 vCPUs, summing to 8.2 min.", "r²SCAN single point, 5 runs (cell with vacuum): from 21 s (42 atoms, 27 k-points) to 43 s (70 atoms, 27 k-points) on 16 vCPUs, summing to 2.4 min.", "r²SCAN single point, 8 runs: from 10 s (14 atoms, 84 k-points) to 52 s (28 atoms, 12 k-points, cell with vacuum) on 4 vCPUs (Intel Xeon), summing to 4.4 min.", "r²SCAN relaxation in a fixed cell, 6 runs (cell with vacuum): from 9 s (28 atoms, 15 k-points, 5 steps) to 36 s (70 atoms, 14 k-points, 4 steps) on 16 vCPUs, summing to 2.5 min.", "r²SCAN single point with band energies, 3 runs (cell with vacuum): from 51 s (42 atoms, 27 k-points, bands at 23 k-points) to 66 s (42 atoms, 28 k-points, bands at 37 k-points) on 16 vCPUs (AMD EPYC), summing to 3.0 min.", "r²SCAN single point with band energies, 2 runs (14 atoms, bands at 1 k-point): 11 s (48 k-points) and 12 s (135 k-points) on 4 vCPUs (Intel Xeon).", "HSE06 single point with band energies (14 atoms, 135 k-points, bands at 4 k-points): 21 s on 16 vCPUs (AMD EPYC).", "HSE06 single point, 3 runs (cell with vacuum): from 32 s (28 atoms, 12 k-points) to 66 s (42 atoms, 10 k-points) on 16 vCPUs (AMD EPYC), summing to 2.4 min.", "Together these used 5.4 vCPU-hours.", "These runs were for 3 cuts of its faces together."]}}